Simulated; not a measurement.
{"formula": "SrIrVO6", "space_group": "C2", "property": "refractive index and optical absorption", "method": {"name": "r²SCAN by independent particles, moved to HSE06's gap, without excitons, local fields, phonons or spin–orbit coupling", "program": "dft", "known_error": "We have no test on magnets, and in our tests on 54 other crystals with direct gaps over 1.2 eV, it missed the refractive index measured below the gap by 3% on average."}, "notes": ["Spin–orbit coupling, which is left out, may change the gap and this spectrum.", "The onsets share the error of HSE06's gap. In our one test on a magnet of a 4d or 5d metal HSE06's gap was about 2 eV wider than the measured one, and in 44 magnetic insulators of 3d metals it missed by 0.7 eV on average.", "The remaining notes are on the crystal's structure and ground state.", "With spin–orbit coupling a gap in r²SCAN is usually too narrow, so it needn't be nearer the real one than the gap without.", "The magnetic orders were compared without spin–orbit coupling, which is strong on Ir, and can change which is lowest.", "r²SCAN can choose the wrong magnetic order, or give one to a crystal that really has none."], "caution": "Some of these results are doubtful; see the notes after them.", "values": {"refractive_index_at_long_wavelengths": 2.45, "electronic_permittivity": 6.01, "refractive_index_at_589_nm": 2.73, "refractive_index_at_589_nm_by_polarisation": {"nearly perpendicular to the bc plane": 2.27, "at 10° from c": 2.87, "along b": 3.02}, "birefringence_at_long_wavelengths": 0.488, "birefringence_at_589_nm": 0.754, "abbe_number": null, "onset_of_direct_absorption_at_1_per_μm_eV": 1.89, "onset_above_band_gap_eV": 0.01, "onset_of_direct_absorption_at_10_per_μm_eV": 2.23, "direct_absorption_at_589_nm_per_μm": 5.1, "efficiency_of_an_ideal_solar_cell_0.5_μm_thick_by_direct_absorption_percent": 25.1}, "structure": {"cell": {"a": 11.584, "b": 8.758, "c": 5.18, "beta": 114.58}, "sites": [["Sr", "2a", 0, 0, 0], ["Sr", "2b", 0, 0.4171, 0.5], ["Ir", "4c", 0.2466, 0.7893, 0.7307], ["V", "4c", 0.2274, 0.6322, 0.2111], ["O", "4c", 0.1475, 0.7795, 0.2961], ["O", "4c", 0.1479, 0.2468, 0.8754], ["O", "4c", 0.1501, 0.1616, 0.3927], ["O", "4c", 0.1503, 0.6294, 0.8235], ["O", "4c", 0.1521, 0.471, 0.2846], ["O", "4c", 0.1519, 0.9497, 0.7791]], "relaxed_in": "r²SCAN", "starting_structure": "a calculated one from the Alexandria database"}, "ground_state": {"method": "r²SCAN", "program": "dft", "energy_above_hull_meV_per_atom": 115, "magnetic_order": "antiferromagnetic"}, "notes_on_the_results": {"notes": ["Every transition is moved up by 1.18 eV, which makes the least direct gap 1.89 eV, as in HSE06. That is also its band gap, to within 0.02 eV.", "The transition across r²SCAN's least direct gap is weak: its Kane energy 2|p|²/m is 0.01 eV, as a mean over polarisations. No transition at that point up to 3.0 eV higher has a mean Kane energy of 1 eV.", "Some polarisation reaches 1 per μm at 1.89 eV, and at 2.06 eV all of them do, a spread of 0.17 eV. The first polarisation lies along c and the last nearly perpendicular to the bc plane, 83° apart.", "Up to 9 eV, the mean ε₂, smoothed by 0.1 eV, has peaks of 2.6 at 2.3 eV, 6.5 at 3.8 eV, 4.9 at 5.2 eV and 7.2 at 8.2 eV.", "Light of 589 nm lies above the direct gap, so the index there is the real part of a complex one, which we haven't tested and which can change fast with the wavelength. The mean index doesn't rise from 656 nm to 486, where it is 3.05 and 2.59, so it has no Abbe number.", "Sunlight (AM1.5G) offers 17.4 mA/cm² above the band gap of 1.88 eV, of which a film 500 nm thick on a mirror, with no reflection at its front, absorbs 17.2. With only the radiative loss of a perfect absorber with that gap, a film's efficiency would be 25.1%. That is as uncertain as the absorption near the edge.", "The shift exceeds the gap that it corrects, so the strength of the absorption near the edge is uncertain. Where that absorption is strong, the index is uncertain too, even at long wavelengths. In a magnet one shift for all transitions is crude, and those within an ion's own shell, which colour many such crystals, are missing. If p, d or f levels of Ir form a band edge, spin–orbit coupling mixes them, which can brighten a weak or forbidden transition, though not one that parity forbids, and can shrink the spread between polarisations.", "The remaining notes are on the crystal's structure and ground state.", "The crystal's relaxation began in space group P312 with 9 atoms in the primitive cell, and didn't keep that symmetry.", "The pattern of the opposed spins is in doubt, since the order that was lowest in rougher runs seems to lack a change of structure by which the ground state gained.", "Against the structure on which the magnetic orders were first compared, the lowest one's relaxation strains the crystal by up to 2.0% and shifts atoms by up to 0.38 Å.", "The ground state's band edges weren't searched for again with spin–orbit coupling, so its gap with that may be too wide.", "Without a U, the gap in r²SCAN of a compound with moments on an open d shell can be several times too narrow."]}, "run_times": {"this_property": ["HSE06 single point with band energies (36 atoms, 16 k-points, bands at 8 k-points, spin-polarised): 2.6 min on 16 vCPUs (AMD EPYC).", "r²SCAN single point with independent-particle optics (36 atoms, 128 k-points, 316 bands, k·p interpolation between the k-points, spin-polarised): 5.0 min on 16 vCPUs (AMD EPYC).", "r²SCAN single point with independent-particle optics (36 atoms, 128 k-points, 1 k-point for the optics, 106 empty bands, spin-polarised): 4.4 min on 16 vCPUs (AMD EPYC).", "Together these used 3.2 vCPU-hours."]}}